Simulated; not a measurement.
{"formula": "NaSbCl2F4", "space_group": "P4_2/m", "property": "effective masses", "method": {"name": "r²SCAN without spin–orbit coupling or phonons, as the bare bands' conductivity masses, averaged over each edge's carriers at 300 K", "program": "The DFT code and BoltzTraP2 26.3.1", "known_error": "We have no test on bands as narrow as its holes', whose masses depend strongly on the functional, and whose real carriers often hop as small polarons, while in our tests the electrons' masses of 12 semiconductors were 8% off HSE06's."}, "notes": ["A carrier's mass is the harmonic mean over directions.", "The distance to the next band is the least at one k-point, among the states within 0.1 eV of the edge.", "Spin–orbit coupling splits a degenerate valence top, and can make the holes' density-of-states mass lighter.", "Values are capped at 50 mₑ. A heavier mass is only rough, and the interpolation's noise can make it far too light.", "The remaining notes are on the crystal's structure and ground state.", "The gap of a halide in r²SCAN is typically 25 to 35% too narrow, by our tests."], "values": {"electron_mass_mₑ": 0.95, "electron_masses_by_direction_mₑ": {"in the ab plane": 0.77, "along c": 1.8}, "electron_density_of_states_mass_mₑ": 0.95, "effective_density_of_conduction_states_at_300_K_per_cm3": 2.3e+19, "conduction_bottom_at": "Γ", "distance_to_the_next_conduction_band_eV": 0.15, "hole_mass_mₑ": 6.5, "hole_masses_by_direction_mₑ": {"in the ab plane": 4.3, "along c": "over 50"}, "hole_density_of_states_mass_mₑ": 11, "effective_density_of_valence_states_at_300_K_per_cm3": 9.7e+20, "valence_top_at": "A", "distance_to_the_next_valence_band_eV": 0.0}, "structure": {"cell": {"a": 5.763, "c": 9.646}, "sites": [["Na", "2e", 0, 0, 0.25], ["Sb", "2c", 0, 0.5, 0], ["Cl", "4j", 0.3011, 0.2312, 0], ["F", "8k", 0.149, 0.6813, 0.1412]], "relaxed_in": "r²SCAN", "starting_structure": "a calculated one, made by putting other elements into a structure from the Materials Project or the Crystallography Open Database and relaxing it with the learned potential PET-OMat"}, "ground_state": {"method": "r²SCAN", "program": "dft", "energy_above_hull_meV_per_atom": 14, "magnetic_order": "none"}, "notes_on_the_results": {"notes": ["Holes, whose edge lies at A: 4.34 mₑ in the ab plane and over 980 along c, with a harmonic mean of 6.49. Their density-of-states mass, with all bands and valleys, is 11.4 mₑ. Two bands meet at the edge, to within 5 meV."]}, "run_times": {"this_property": ["r²SCAN single point with band energies, 2 runs (16 atoms, 36 k-points): 12 s (bands at 1 k-point) and 30 s (bands at 28 k-points) on 4 vCPUs (Intel Xeon).", "r²SCAN single point with band energies, 4 runs (16 atoms, 36 k-points): from 8 s (bands at 121 k-points) to 56 s (bands at 320 k-points) on 16 vCPUs, summing to 85 s.", "BoltzTraP2, band interpolation and Boltzmann transport (16 atoms, 9 bands, 298 irreducible k-points): 5 s on 4 vCPUs (AMD EPYC).", "Together these used 26 vCPU-minutes."]}}